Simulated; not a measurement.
{"formula": "AuAl2", "space_group": "Fm-3m", "property": "surface energy and work function", "of": {"face": "(1 1 1)", "termination": "Al, with Au at 0.87 Å beneath it as cut"}, "method": {"name": "r²SCAN on a slab", "program": "dft", "known_error": "In our r²SCAN tests, work functions were 0.2 eV too low on average and up to 0.7 (37 faces of 16 crystals), and five elements' mean surface energies within 21% of measurement; compounds' are untested."}, "notes": ["The surface stress is rough: in our test on one face of a metal, it went from 0.8 to 1.9 N/m with the mesh and the thickness.", "The cut breaks 19.2 Al–Al (3.01 Å) and 12.8 Au–Al (2.60 Å) bonds per nm², for the two new faces together.", "The slab is bare and stoichiometric. A learned potential (PET-OMat) chose its cut and starting positions, from which r²SCAN relaxed it. A reconstruction may have been missed, and no other thickness was tried.", "The values leave out spin–orbit coupling."], "structure": {"cell": {"a": 6.01}, "sites": [["Au", "4a", 0, 0, 0], ["Al", "8c", 0.25, 0.25, 0.25]], "relaxed_in": "r²SCAN", "starting_structure": "a measured one from the Crystallography Open Database", "slab": {"atoms": 15, "thickness_A": 17.3, "surface_cell": {"a": 4.25, "b": 4.25, "gamma": 120.0}}}, "values": {"surface_energy_J_per_m2": 1.21, "work_function_eV": 4.5, "tensile_surface_stress_averaged_over_directions_N_per_m": 0.5, "outer_atoms_move_out_from_slab_middle_A": {"Al": -0.14}}, "ground_state": {"method": "r²SCAN", "program": "dft", "energy_above_hull_meV_per_atom": 0, "magnetic_order": "none"}, "run_times": {"this_property": ["The learned potential PET-OMat, screening and relaxations of candidate slabs, 3 runs (at most 112 atoms): from 25 s (1 face) to 97 s (7 faces) on 16 vCPUs, summing to 2.5 min.", "r²SCAN relaxation in a fixed cell, 5 runs (cell with vacuum): from 24 s (15 atoms, 81 k-points, 4 steps) to 3.0 min (42 atoms, 27 k-points, 4 steps) on 16 vCPUs, summing to 6.1 min.", "r²SCAN single point, 4 runs: from 14 s (3 atoms, 3,211 k-points) to 29 s (6 atoms, 1,782 k-points) on 4 vCPUs (AMD EPYC), summing to 83 s.", "r²SCAN single point, 5 runs: from 13 s (21 atoms, 117 k-points, cell with vacuum) to 36 s (30 atoms, 81 k-points, cell with vacuum) on 16 vCPUs, summing to 2.0 min.", "Together these used 2.9 vCPU-hours.", "These runs were for 5 cuts of its faces together."]}}